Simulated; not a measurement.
{"formula": "SrSeO4", "space_group": "Cmcm", "property": "electric field gradients and quadrupole couplings", "method": {"name": "r²SCAN", "program": "dft", "known_error": "In our tests on 74 crystals, 83 quadrupole couplings of various elements lay typically 10% from the measured ones, and within 25% four times in five, though small ones can be far off."}, "notes": ["The gradients are for atoms at rest. Vzz is the tensor's principal value of largest size. A coupling is the size of eQVzz/h, for the isotope's tabulated quadrupole moment Q (Stone, IAEA, INDC(NDS)-0833, 2021). A site's number counts its element's sites in the structure's order.", "The remaining notes are on the crystal's structure and ground state.", "The gap in r²SCAN is typically 20 to 30% too narrow, by our tests."], "values": {"sites": {"Sr": {"Vzz_1e21_V_per_m2": 2.54, "asymmetry": 0.79, "isotope": "87Sr", "quadrupole_coupling_size_MHz": 18.7, "highest_NQR_line_MHz": 2.96}, "Se": {"Vzz_1e21_V_per_m2": 0.68, "asymmetry": 0.76}, "O1": {"Vzz_1e21_V_per_m2": 16.9, "asymmetry": 0.03, "Vzz_axis": "towards a neighbouring Se", "isotope": "17O", "quadrupole_coupling_size_MHz": 10.4, "highest_NQR_line_MHz": 3.13}, "O2": {"Vzz_1e21_V_per_m2": 16.9, "asymmetry": 0.1, "Vzz_axis": "towards a neighbouring Se", "isotope": "17O", "quadrupole_coupling_size_MHz": 10.5, "highest_NQR_line_MHz": 3.13}}}, "structure": {"cell": {"a": 7.491, "b": 6.701, "c": 7.564}, "sites": [["Sr", "4c", 0, 0.1477, 0.25], ["Se", "4c", 0, 0.6509, 0.25], ["O", "8f", 0, 0.1992, 0.5779], ["O", "8g", 0.1758, 0.5035, 0.25]], "relaxed_in": "r²SCAN", "starting_structure": "a calculated one from the Alexandria database"}, "ground_state": {"method": "r²SCAN", "program": "dft", "energy_above_hull_meV_per_atom": 15, "magnetic_order": "none"}, "notes_on_the_results": {"notes": ["By Löwdin's projections, O1's p orbital along the axis of Vzz holds 1.37 electrons, and the two across it 1.80 each on average; O2's p orbital along the axis of Vzz holds 1.37 electrons, and the two across it 1.79 each on average. These counts move charge from anions to cations, so they compare only between sites with like neighbours, and to about 0.03 electron. In our tests such counts followed large changes of a gradient, but not always those of about 10%.", "The remaining notes are on the crystal's structure and ground state.", "The crystal lies 15 meV per atom above another structure of this formula, a measured one (COD 9014342) in space group P2_1/c."]}, "run_times": {"this_property": ["r²SCAN single point with electric field gradients (12 atoms, 192 k-points): 10 s on 4 vCPUs (AMD EPYC).", "r²SCAN single point (12 atoms, 192 k-points): 14 s on 4 vCPUs (AMD EPYC).", "Together these used 96 vCPU-seconds."]}}